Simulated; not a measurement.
{"formula": "YBi", "space_group": "Fm-3m", "property": "surface energy and work function", "of": {"face": "(1 1 1)", "termination": "half a plane of Y, with Bi at 1.82 Å beneath it as cut"}, "method": {"name": "r²SCAN+rVV10 on a slab", "program": "dft", "known_error": "In our r²SCAN tests, work functions were 0.2 eV too low on average and up to 0.7 (37 faces of 16 crystals), and five elements' mean surface energies within 21% of measurement; compounds' are untested."}, "notes": ["The surface stress is rough: in our test on one face of a metal, it went from 0.8 to 1.9 N/m with the mesh and the thickness.", "The cut leaves half of one plane on each side, and a face that ends in a whole plane can have very different values.", "The cut breaks 17.5 Y–Bi (3.15 Å) bonds per nm², for the two new faces together.", "The slab is bare and stoichiometric. A learned potential (PET-OMat) chose its cut and starting positions, from which r²SCAN+rVV10 relaxed it. A reconstruction may have been missed, and no other thickness was tried.", "The values leave out spin–orbit coupling."], "values": {"surface_energy_J_per_m2": 1.44, "work_function_eV": 2.39, "tensile_surface_stress_averaged_over_directions_N_per_m": -0.6, "outer_atoms_move_out_from_slab_middle_A": {"Y": -0.6}}, "structure": {"cell": {"a": 6.293}, "sites": [["Y", "4a", 0, 0, 0], ["Bi", "4b", 0.5, 0.5, 0.5]], "relaxed_in": "r²SCAN+rVV10", "starting_structure": "a calculated one from the Materials Project", "slab": {"atoms": 16, "thickness_A": 14.5, "surface_cell": {"a": 4.45, "b": 7.71, "gamma": 90.0}}}, "ground_state": {"method": "r²SCAN+rVV10", "program": "dft", "energy_above_hull_meV_per_atom": 0, "magnetic_order": "none"}, "notes_on_the_results": {"notes": ["Another cut of this face gives 1.5 J/m².", "The remaining notes are on the crystal's structure and ground state.", "Spin–orbit coupling takes the ground state's density of states at the Fermi level from 0.11 to 0.15 per eV per atom."]}, "run_times": {"this_property": ["The learned potential PET-OMat, first guess at the structure, which DFT may not use (2 atoms): 6 s on 4 vCPUs (Intel Xeon).", "The learned potential PET-OMat, screening and relaxations of candidate slabs, 3 runs (at most 112 atoms): from 20 s (1 face) to 31 s (8 faces) on 16 vCPUs, summing to 76 s.", "r²SCAN+rVV10 relaxation in a fixed cell, 5 runs (cell with vacuum): from 8 s (10 atoms, 81 k-points, 4 steps) to 29 s (28 atoms, 30 k-points, 4 steps) on 16 vCPUs (AMD EPYC), summing to 99 s.", "r²SCAN+rVV10 single point, 5 runs: from 15 s (2 atoms, 3,549 k-points) to 46 s (4 atoms, 1,872 k-points) on 4 vCPUs (AMD EPYC), summing to 2.5 min.", "r²SCAN+rVV10 single point, 4 runs (cell with vacuum): from 20 s (16 atoms, 104 k-points) to 40 s (28 atoms, 63 k-points) on 16 vCPUs (AMD EPYC), summing to 1.9 min.", "Together these used 87 vCPU-minutes.", "These runs were for 5 cuts of its faces together."]}}